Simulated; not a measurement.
{"formula": "MgPd6In3", "space_group": "P2_1/m", "property": "plasma frequency and Fermi velocity", "method": {"name": "r²SCAN", "program": "The DFT code and BoltzTraP2 26.3.1", "known_error": "In our tests on 28 metals, its plasma frequencies missed the measured ones by 13% in the median and were mostly too high, most of all in the magnets Fe and FeSn, at 1.7 and 2.6 times the measured."}, "notes": ["BoltzTraP2 interpolated the bands from 3422 irreducible k-points. The sums over the Fermi surface are at 300 K, without spin–orbit coupling. The plasma frequency is Drude's, unscreened. All electrons are taken to have one mean free path λ, which isn't calculated. Correlations that make electrons heavier are left out."], "structure": {"cell": {"a": 7.617, "b": 4.679, "c": 9.966, "beta": 111.46}, "sites": [["Mg", "2e", 0.0494, 0.25, 0.4108], ["Pd", "2e", 0.1471, 0.25, 0.7044], ["Pd", "2e", 0.3394, 0.25, 0.3172], ["Pd", "2e", 0.5394, 0.25, 0.9203], ["Pd", "2e", 0.7494, 0.25, 0.5077], ["Pd", "2e", 0.8462, 0.25, 0.8131], ["Pd", "2e", 0.9353, 0.25, 0.1241], ["In", "2e", 0.2178, 0.25, 0.0128], ["In", "2e", 0.4631, 0.25, 0.6177], ["In", "2e", 0.6417, 0.25, 0.2133]], "relaxed_in": "r²SCAN", "starting_structure": "a calculated one from the Alexandria database"}, "values": {"plasma_frequency_eV": 5.11, "rms_fermi_velocity_1e5_m_per_s": 7.05, "resistivity_times_mean_free_path_1e-16_ohm_m2": 14.3, "lowest_plasma_frequency_eV": 4.1, "highest_plasma_frequency_eV": 6.16, "resistivity_times_mean_free_path_along_best_axis_1e-16_ohm_m2": 10.1, "resistivity_times_mean_free_path_along_worst_axis_1e-16_ohm_m2": 21.6}, "ground_state": {"method": "r²SCAN", "program": "dft", "energy_above_hull_meV_per_atom": 44, "magnetic_order": "none"}, "notes_on_the_results": {"notes": ["The plasma frequency is 6.16 eV along b, 4.86 at 9° from c and 4.10 at 9° from the normal to the bc plane, with a root mean square of 5.11. On their own k-mesh, these sums have 0.33 states per eV and atom at the Fermi level.", "The resistivity times λ is 10.1 × 10⁻¹⁶ Ω m² along b, 15.4 at 14° from c and 21.6 at 14° from the normal to the bc plane, with a harmonic mean of 14.3."]}, "run_times": {"this_property": ["r²SCAN single point with band energies, 16 runs (20 atoms, 140 k-points): from 31 s (bands at 74 k-points) to 2.2 min (bands at 570 k-points) on 16 vCPUs, summing to 19 min.", "BoltzTraP2, band interpolation and Boltzmann transport, 4 runs (20 atoms): from 5 s (10 bands, 74 irreducible k-points) to 13 s (11 bands, 1,310 irreducible k-points) on 4 vCPUs (Intel Xeon), summing to 33 s.", "BoltzTraP2, band interpolation and Boltzmann transport (20 atoms, 11 bands, 3,422 irreducible k-points): 24 s on 32 vCPUs (AMD EPYC).", "Together these used 5.3 vCPU-hours."]}}